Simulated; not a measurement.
{"formula": "TiMnFeSb", "space_group": "F-43m", "property": "band gap", "method": {"name": "HSE06, without phonons or spin–orbit coupling", "program": "dft", "known_error": "In our tests HSE06 closed several narrow gaps, of up to 0.3 eV, and an optical one of 0.75 eV. A zero can also be false where the real crystal has a lower symmetry."}, "notes": ["The run keeps the crystal's symmetry, so it could miss a gap that needs orbitals or charges to order.", "The remaining notes are on the crystal's structure and ground state.", "r²SCAN puts the magnetic metals Cr, Fe and Co too low in energy beside many of their compounds, so one that has been made can seem unstable, most of all where that element is among its competing phases.", "r²SCAN can give a metal moments that are too large, or that the real one lacks, and can choose the wrong order."], "structure": {"cell": {"a": 6.253}, "sites": [["Ti", "4a", 0, 0, 0], ["Mn", "4c", 0.25, 0.25, 0.25], ["Fe", "4d", 0.75, 0.75, 0.75], ["Sb", "4b", 0.5, 0.5, 0.5]], "relaxed_in": "r²SCAN", "starting_structure": "a calculated one from the Open Quantum Materials Database"}, "values": {"band_gap_eV": 0.0}, "ground_state": {"method": "r²SCAN", "program": "dft", "energy_above_hull_meV_per_atom": 170, "band_gap_eV": 0.0, "band_gap_with_spin_orbit_eV": 0.0, "magnetic_order": "ferrimagnetic"}, "notes_on_the_results": {"notes": ["Neither spin has a gap at the Fermi level in HSE06."]}, "run_times": {"this_property": ["HSE06 single point with band energies (4 atoms, 6×6×6 k-mesh, bands at 4 k-points, spin-polarised): 2.0 min on 16 vCPUs (AMD EPYC).", "HSE06 single point (4 atoms, 6×6×6 k-mesh, spin-polarised): 28 s on 16 vCPUs (AMD EPYC).", "Together these used 39 vCPU-minutes."]}}